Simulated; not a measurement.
{"material": "amorphous Ta₅₁Zr₄₉ oxide", "family": "optical oxide films and glasses", "design": {"base": "Ta", "second": "Zr", "second_percent": 49, "third": null, "third_percent": 0, "fourth": null, "fourth_percent": 0}, "nominal_atomic_percent": {"O": 69.28, "Ta": 15.67, "Zr": 15.05}, "method": "One cell of this glass, which learned potentials quenched from the melt and DFT then relaxed. One cell's values scatter about the glass's. Springs kept the hot anions from pairing. So fast a quench leaves more disorder than a real glass has, and the composition may really crystallise or unmix. VASP then calculated the cells in r²SCAN+rVV10 at one k-point, without spin. A cell counts as relaxed if no force is over 0.15 eV/Å. A learned potential proposes how the ions follow a strain or a field, and directions in which it slides are pinned. That can leave one cell's modulus a fifth too high. The moduli are Voigt's averages, an upper bound. Neighbours are counted within 1.32 times the cation's usual distance to its three nearest anions, and their means are over the cations. The mean bond length averages each kind of bond's median. The formation energy is from the elements' crystals and molecules, whose runs had their own cutoff and k-meshes, with no correction. The electrons' responses are plain r²SCAN's. The spectrum is of independent electrons on a finer mesh, with the empty bands raised by HSE06's shift. Tauc's line is fitted where α is 30,000 to 200,000 per cm, and no gap is given where it ends well below the cells' lowest transitions. The index is at 633 nm, from ε∞ in a finite field, with that spectrum's dispersion.", "check_against_measurements": {"summary": "Against measurements on dense films and bulk glasses of oxides and oxynitrides, this method's mean error, and its root-mean-square error in a change, were: density 1% low and 5% (45 cases); Young's modulus 18% low and 21% (29 cases); index 1% high and 3% (34 cases); dielectric constant κ 3% low and 37% (76 cases); Tauc gap 13% low and 23% (31 cases, and 1 with no value). Over amorphous materials of all sorts, they were 1% high and 2% for 50 bond lengths, and 1% high and 13% for 53 coordination numbers. No formation energy or thermal conductivity was compared.", "properties": {"density": {"bar": "met", "least_change_taken_as_resolved": "12%"}, "Young's modulus": {"bar": "missed, with an error in a change of 21% (23% among films), against a bar of 11% and 64% for predicting no change", "least_change_taken_as_resolved": "26%"}, "refractive index": {"bar": "missed, with an error in a change of 4.1% among films, against a bar of 3.5% and 19% for predicting no change", "least_change_taken_as_resolved": "7%"}, "dielectric constant κ": {"bar": "missed, with an error in a change of 37% (45% among films), against a bar of 15% and 90% for predicting no change", "least_change_taken_as_resolved": "57%"}, "Tauc gap": {"bar": "missed, with an error in a change of 23%, against a bar of 9% and 39% for predicting no change", "least_change_taken_as_resolved": "26%"}, "mean bond length": {"bar": "missed, with an error in a change of 2.7% among films, against a bar of 2% and 22% for predicting no change", "least_change_taken_as_resolved": "4%"}, "mean coordination number": {"bar": "missed, with an error in a change of 13% (15% among films), against a bar of 10% and 69% for predicting no change", "least_change_taken_as_resolved": "17%"}}}, "known_limit": "In the comparison with measurements, five of nine films with much La or Zr had a calculated κ of 1.6 to 1.8 times the measured one, though two of LaLuO₃ had a third too little. So a rise in κ that comes from adding either may not be real.", "atoms_in_the_cell": {"O": 70, "Ta": 16, "Zr": 15}, "density_g_per_cm3": 6.666, "youngs_modulus_gpa": 94.545, "mean_coordination": 6.0, "mean_bond_length_angstrom": 2.05, "formation_energy_ev_per_atom": -3.316, "static_dielectric_constant": 18.89, "refractive_index": 2.122, "tauc_gap_ev": 4.994, "bulk_modulus_gpa": 86.12, "shear_modulus_gpa": 35.894, "electronic_dielectric_constant": 4.338, "hse06_gap_between_levels_at_gamma_ev": 4.877, "failures": [], "structure_from_the_learned_potential": {"cubic_cell_side_angstrom": 11.08, "positions_angstrom": {"O": [[9.024, 10.842, 4.173], [7.574, 9.155, 10.309], [9.539, 7.109, 8.777], [2.72, 1.826, 7.149], [0.462, 7.332, 6.738], [10.288, 8.084, 11.07], [7.784, 3.479, 0.904], [5.428, 0.823, 8.288], [3.476, 8.732, 2.649], [3.808, 5.396, 8.077], [8.804, 4.506, 9.622], [0.531, 8.966, 4.349], [0.229, 10.212, 10.175], [6.019, 1.203, 5.264], [5.278, 6.989, 4.444], [1.076, 5.358, 8.861], [11.07, 3.518, 7.18], [1.091, 2.658, 4.84], [10.194, 9.483, 6.939], [7.971, 7.032, 0.794], [3.828, 2.13, 4.816], [5.019, 2.024, 0.725], [0.512, 0.446, 3.185], [5.437, 6.458, 1.605], [9.719, 5.536, 6.577], [9.969, 2.042, 11.01], [8.153, 3.077, 5.002], [1.541, 3.09, 2.272], [5.264, 9.399, 9.559], [8.942, 10.76, 9.018], [2.69, 9.836, 10.618], [5.597, 6.885, 6.911], [1.924, 7.005, 0.716], [3.232, 10.34, 5.382], [9.367, 8.472, 2.629], [6.18, 4.034, 3.345], [2.808, 10.458, 8.102], [9.742, 2.801, 2.803], [1.888, 5.07, 5.854], [4.014, 3.386, 2.628], [9.815, 10.915, 1.456], [2.553, 7.581, 4.945], [7.14, 1.201, 10.296], [0.669, 0.077, 6.206], [5.549, 9.825, 6.819], [0.214, 1.138, 8.403], [7.197, 1.68, 3.162], [7.922, 0.152, 6.724], [8.065, 7.632, 5.27], [4.323, 7.184, 10.022], [1.517, 1.303, 0.395], [1.818, 7.845, 9.399], [3.003, 5.745, 3.01], [6.119, 9.461, 4.304], [7.581, 8.593, 7.485], [6.954, 6.442, 9.698], [8.705, 2.287, 8.362], [4.225, 4.712, 4.97], [0.883, 9.131, 1.856], [7.129, 4.52, 7.204], [5.923, 9.335, 1.391], [10.059, 5.606, 0.623], [3.052, 4.336, 11.015], [5.865, 3.616, 9.528], [0.101, 6.431, 3.016], [9.75, 1.62, 6.062], [4.586, 0.522, 2.777], [3.202, 8.091, 7.282], [3.395, 1.768, 9.868], [8.486, 5.386, 3.108]], "Ta": [[10.469, 10.009, 3.171], [8.054, 3.542, 2.739], [0.993, 1.928, 6.524], [5.243, 2.131, 3.549], [9.86, 0.168, 7.413], [9.525, 6.63, 2.16], [8.469, 2.667, 10.24], [8.021, 1.125, 5.013], [6.414, 8.285, 5.855], [4.933, 5.627, 3.177], [5.335, 1.915, 9.943], [4.954, 9.747, 2.875], [1.113, 8.612, 0.024], [0.538, 5.451, 7.103], [3.497, 8.873, 9.011], [8.897, 6.269, 10.295]], "Zr": [[8.875, 3.643, 6.851], [2.668, 5.923, 9.983], [1.809, 7.533, 3.023], [5.859, 5.369, 8.391], [1.724, 9.185, 6.053], [6.102, 7.837, 0.005], [9.377, 7.648, 6.845], [3.042, 2.649, 0.848], [9.361, 9.911, 10.859], [4.288, 0.538, 6.439], [2.515, 3.787, 4.065], [1.764, 0.479, 9.615], [3.716, 6.307, 6.103], [0.032, 1.735, 1.778], [6.857, 10.257, 8.508]]}}, "structure_relaxed_by_dft": {"cubic_cell_side_angstrom": 11.028, "positions_angstrom": {"O": [[9.003, 10.799, 4.161], [7.582, 9.046, 10.236], [9.523, 7.045, 8.658], [2.708, 1.843, 7.123], [0.489, 7.29, 6.707], [10.204, 8.062, 10.94], [7.76, 3.502, 0.913], [5.463, 0.825, 8.266], [3.442, 8.63, 2.589], [3.769, 5.344, 8.065], [8.83, 4.526, 9.57], [0.505, 8.922, 4.345], [0.223, 10.195, 10.147], [5.959, 1.201, 5.198], [5.24, 6.975, 4.418], [1.026, 5.313, 8.89], [10.988, 3.5, 7.188], [1.011, 2.683, 4.809], [10.212, 9.427, 6.937], [7.913, 6.989, 0.821], [3.771, 2.123, 4.737], [5.072, 2.039, 0.83], [0.588, 0.445, 3.14], [5.395, 6.412, 1.587], [9.675, 5.506, 6.48], [9.951, 2.09, 10.946], [8.084, 3.075, 4.952], [1.551, 3.111, 2.244], [5.254, 9.378, 9.555], [8.9, 10.717, 8.965], [2.679, 9.788, 10.565], [5.589, 6.803, 6.884], [1.865, 6.941, 0.701], [3.215, 10.291, 5.333], [9.327, 8.476, 2.563], [6.145, 3.985, 3.349], [2.781, 10.412, 8.044], [9.721, 2.808, 2.836], [1.871, 5.026, 5.872], [4.002, 3.449, 2.61], [9.766, 10.934, 1.468], [2.519, 7.536, 4.934], [7.182, 1.133, 10.351], [0.646, 0.102, 6.127], [5.498, 9.753, 6.8], [0.21, 1.136, 8.355], [7.158, 1.648, 3.112], [7.888, 0.109, 6.663], [8.037, 7.616, 5.168], [4.303, 7.145, 9.962], [1.519, 1.32, 0.384], [1.813, 7.819, 9.335], [2.958, 5.721, 3.003], [6.075, 9.445, 4.282], [7.554, 8.521, 7.417], [6.933, 6.407, 9.651], [8.629, 2.269, 8.326], [4.201, 4.698, 4.952], [0.856, 9.077, 1.834], [7.056, 4.47, 7.17], [5.907, 9.318, 1.372], [10.012, 5.617, 0.647], [3.15, 4.296, 10.938], [5.998, 3.534, 9.54], [0.059, 6.381, 3.077], [9.677, 1.646, 6.029], [4.457, 0.481, 2.735], [3.213, 8.055, 7.245], [3.467, 1.69, 9.884], [8.395, 5.386, 3.15]], "Ta": [[10.445, 9.991, 3.147], [8.023, 3.539, 2.759], [0.973, 1.939, 6.489], [5.197, 2.097, 3.451], [9.814, 0.171, 7.357], [9.445, 6.61, 2.184], [8.434, 2.713, 10.196], [7.955, 1.119, 4.968], [6.373, 8.221, 5.797], [4.889, 5.568, 3.163], [5.408, 1.847, 9.974], [4.896, 9.68, 2.848], [1.086, 8.571, 11.027], [0.514, 5.417, 7.111], [3.509, 8.833, 8.971], [8.879, 6.314, 10.237]], "Zr": [[8.81, 3.629, 6.814], [2.624, 5.884, 9.969], [1.766, 7.478, 3.023], [5.809, 5.312, 8.384], [1.7, 9.14, 6.046], [6.067, 7.778, 0.032], [9.351, 7.615, 6.743], [3.067, 2.63, 0.856], [9.286, 9.934, 10.814], [4.261, 0.534, 6.403], [2.475, 3.777, 4.059], [1.764, 0.492, 9.572], [3.686, 6.271, 6.098], [0.037, 1.758, 1.767], [6.841, 10.173, 8.45]]}}, "run_times": ["melt and quench on the learned potential PET-MAD-S 1.6 (with VASP's single points, to correct its pressure), 6 runs (101 to 104 atoms): 6,889 to 23,918 s each on 4 vCPUs (AMD EPYC).", "r²SCAN+rVV10 relaxation in VASP, 6 runs (101 to 104 atoms): 391 to 1,819 s each on 16 vCPUs (AMD EPYC, Intel Xeon).", "r²SCAN response to a field in VASP, 4 runs (101 to 104 atoms): 2,574 to 5,003 s each on 16 vCPUs (AMD EPYC).", "r²SCAN+rVV10 force constants in VASP, 4 runs (101 to 104 atoms): 647 to 906 s each on 16 vCPUs (AMD EPYC).", "r²SCAN+rVV10 elastic constants in VASP, 6 runs (101 to 104 atoms): 787 to 1,692 s each on 16 vCPUs (AMD EPYC, Intel Xeon).", "HSE06 levels in VASP, 4 runs (101 to 104 atoms): 177 to 299 s each on 16 vCPUs (AMD EPYC, Intel Xeon).", "r²SCAN optical spectrum in VASP, 4 runs (101 to 104 atoms): 680 to 1,170 s each on 16 vCPUs (AMD EPYC)."]}